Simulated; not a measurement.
{"material": "amorphous SiO₂/largely crystalline HfO₂ with an oxide layer of 75% Sn and 25% Ce", "family": "dipole layers between amorphous silica and largely crystalline hafnia", "design": {"dopant": "Sn", "codopant": "Ce", "share": 25}, "added_cations_1e14_per_cm2": {"Ce": 1.81, "Sn": 5.44}, "method": "Learned potentials made this structure. NEP89 quenched the two films, and PET-MAD relaxed them, and then, with every mass set to 25 u, melted the middle of the stack at 5000 K, held it at 3200 K for 4.5 ps, cooled it to 1400 K in 9 ps and then to 100 K, and relaxed it. r²SCAN at 500 eV (PAW, Γ point, dipole correction) then relaxed it for up to 12 steps, towards 0.12 eV/Å. Atoms tagged 0 stayed where the potentials put them, and those tagged 2 moved as one body. The undoped stacks' and crystalline oxides' values were calculated beforehand in the DFT code, with the same PAW files. A threshold shift is the vacuum step of a blank, which is the same stack with a layer of HfO₂, less this stack's.", "check_against_measurements": "This method missed its check: for six elements, differences between mean shifts were 0.32 V off, where 0.25 was allowed and predicting no change gives 0.44. That supports a large change's direction, and not its size. The other quantities are unchecked. No measured shift was compared for Ce. No measured shift was compared for Sn.", "limits": "There is no silicon channel, gate metal or fixed charge, and the layer was put at the interface by hand. The potentials have no explicit long-range electrostatics. PET-MAD's energies favour large dipoles more than r²SCAN's do, so it probably exaggerates differences between layers. The slab's free faces can set its gap. The melt's height is fixed by an assumed volume for each oxide, which the added thickness mostly repeats.", "note": "This is one small glass. Its step scatters from glass to glass by 0.6 to 1.2 V, depending on the layer, so only the mean of many is a prediction. A state's shares are as the DFT code divides it among the atoms, and another division would give other shares.", "zero_of_the_shifts": "The blank only adds HfO₂ to HfO₂, which should shift nothing, yet its vacuum step lies 0.26 ± 0.05 V from that of the stack with no layer, for an unknown cause. So the zero of these shifts is unsure by about that much, and those from the blank were mostly more negative than the measured ones. This layer's mean shift is negative from the blank and positive from the stack with no layer, so the calculation doesn't show which way it moves a threshold.", "threshold_shift_of_all_cells_V": {"mean": -0.17, "standard_error": 0.061, "cells": 120, "mean_from_the_stack_with_no_layer": 0.108}, "r2SCAN": {"vacuum_step_hafnia_less_silica_eV": -1.543, "slab_gap_eV": 1.147, "highest_filled_state_shares": {"Si": 0.01, "O": 0.93, "Hf": 0.02, "Sn": 0.01, "Ce": 0.03}, "lowest_empty_state_shares": {"Si": 0.0, "O": 0.04, "Hf": 0.0, "Sn": 0.0, "Ce": 0.96}, "threshold_shift_V": 0.147, "largest_force_left_eV_per_angstrom": 0.544, "dopants": {"Ce": {"effective_coordination_number": 6.15, "oxygen_bond_angstrom": 2.329, "share_of_its_oxygens_on_Si": 0.15, "share_of_its_oxygens_on_Hf": 0.77}, "Sn": {"effective_coordination_number": 4.76, "oxygen_bond_angstrom": 2.042, "share_of_its_oxygens_on_Si": 0.27, "share_of_its_oxygens_on_Hf": 0.59}}, "Si_O_Si_bridges": 43, "oxygens_on_one_Si": 9, "O_O_bonds": 0}, "structure_from_the_learned_potentials": {"cell_angstrom": [10.5, 10.5, 29.0], "elements": "Si O O Si O O O O O O O O O O Si O O O O Si O Si O Si O O O Si O O Si O Si Si O O O O O Si O O Si Si Si Si Si O O O O O O Si Si O O O Si Si Si Si O O O O O O Si Si O O O O Hf O O Hf Hf O O Hf O O O O O Hf Hf O O Hf Hf O O Hf O O O O O Hf O O O Hf Hf Hf O O Hf O O O Hf O O O O O O O O Hf O Hf Hf Hf Hf O O O O O O O O Hf Hf Hf Hf O O O Sn O O O Ce O O Sn Ce O O O O O O O Sn O Sn O Sn Sn O O", "tags": "100111110011010010000000101011011001100100010100000110010011110011111001221221222221111112221121211121212221121212221122112211212111221212221111111111111111111111111111", "positions_angstrom": [[5.586, 5.408, 9.738], [6.033, 1.217, 6.151], [3.886, 8.082, 8.467], [8.828, 9.503, 11.437], [7.056, 9.783, 16.467], [8.669, 3.802, 19.026], [0.088, 0.824, 8.772], [4.501, 4.53, 10.584], [4.447, 2.524, 7.878], [1.002, 2.716, 5.114], [3.031, 3.937, 12.992], [9.001, 4.304, 11.895], [8.086, 0.843, 7.837], [1.646, 7.991, 9.703], [3.244, 1.565, 8.407], [6.092, 9.52, 7.683], [0.092, 2.382, 10.897], [9.304, 9.105, 7.886], [6.905, 5.936, 5.88], [1.547, 9.244, 5.718], [5.449, 5.414, 8.13], [9.769, 4.477, 8.347], [0.288, 3.91, 7.247], [2.596, 6.413, 5.841], [7.386, 8.994, 11.885], [10.462, 9.365, 5.439], [3.432, 1.457, 13.535], [6.982, 0.121, 6.853], [7.054, 6.736, 13.893], [5.006, 5.493, 12.969], [2.14, 1.703, 5.729], [7.092, 8.154, 18.655], [5.489, 6.924, 13.483], [4.805, 9.402, 8.654], [7.857, 9.764, 5.785], [8.843, 3.414, 9.23], [1.581, 8.418, 12.45], [8.753, 5.523, 7.657], [1.642, 5.239, 5.243], [2.431, 2.693, 13.876], [5.622, 3.816, 5.978], [9.032, 7.354, 5.822], [8.516, 5.862, 6.093], [5.049, 1.43, 13.235], [4.952, 2.414, 6.327], [0.954, 1.266, 10.079], [9.152, 8.893, 6.251], [4.192, 6.049, 5.822], [2.104, 0.169, 5.177], [2.278, 7.878, 5.136], [9.487, 4.816, 5.232], [2.468, 1.852, 9.797], [1.201, 10.401, 10.899], [5.515, 5.344, 6.494], [2.284, 7.912, 8.218], [5.378, 9.36, 10.133], [2.138, 6.531, 7.396], [2.01, 1.713, 7.365], [9.18, 0.044, 8.692], [1.02, 8.764, 10.988], [9.742, 3.765, 10.592], [4.461, 4.188, 12.235], [3.814, 0.082, 8.245], [1.738, 9.137, 7.322], [0.104, 4.898, 9.718], [8.865, 1.389, 15.157], [6.674, 6.179, 10.478], [5.369, 0.236, 12.207], [5.806, 9.293, 11.671], [0.465, 4.179, 5.657], [3.65, 2.209, 5.38], [5.087, 8.064, 12.415], [7.376, 10.007, 23.819], [2.128, 2.996, 23.837], [5.07, 8.222, 19.503], [2.128, 10.001, 23.825], [4.571, 6.493, 23.886], [1.783, 8.282, 19.684], [6.0, 2.996, 22.345], [9.815, 3.0, 23.883], [7.375, 3.004, 23.813], [0.755, 10.002, 22.353], [9.817, 6.504, 23.877], [3.738, 10.28, 16.303], [10.378, 5.425, 17.551], [1.895, 7.8, 17.741], [4.732, 4.591, 18.635], [3.396, 3.843, 17.274], [6.924, 4.842, 19.452], [2.128, 6.504, 23.835], [4.571, 2.991, 23.881], [0.757, 3.003, 22.362], [10.449, 4.845, 19.453], [0.492, 10.493, 17.436], [10.14, 4.751, 22.067], [6.926, 1.208, 19.503], [2.164, 8.249, 21.873], [0.939, 10.152, 20.227], [3.472, 9.544, 19.699], [9.552, 10.159, 12.789], [7.412, 8.251, 21.868], [5.522, 0.895, 16.491], [10.139, 8.252, 22.061], [2.299, 1.697, 18.271], [2.167, 4.754, 21.88], [8.67, 8.252, 23.45], [3.42, 1.244, 23.458], [0.153, 1.272, 19.124], [0.84, 6.505, 20.312], [7.414, 4.759, 21.864], [3.439, 1.159, 19.852], [4.571, 9.994, 23.883], [5.969, 6.486, 20.304], [9.817, 10.002, 23.876], [8.667, 1.251, 23.447], [7.411, 1.252, 21.861], [2.217, 2.642, 15.542], [6.158, 9.94, 20.301], [10.139, 1.255, 22.063], [4.884, 1.245, 22.062], [9.686, 9.045, 15.747], [8.688, 6.051, 19.955], [4.889, 4.748, 22.07], [3.42, 8.243, 23.459], [4.735, 2.691, 16.489], [3.432, 4.927, 20.106], [8.667, 4.751, 23.45], [3.287, 7.366, 16.236], [6.001, 9.997, 22.35], [0.468, 2.956, 20.227], [8.81, 0.375, 19.112], [5.891, 1.18, 14.553], [2.164, 1.256, 21.873], [4.888, 8.245, 22.068], [6.4, 3.002, 20.229], [7.377, 6.503, 23.829], [9.986, 2.218, 17.42], [0.758, 6.502, 22.358], [6.006, 6.498, 22.356], [3.423, 4.745, 23.463], [8.88, 0.262, 16.812], [7.29, 1.657, 17.456], [7.029, 5.203, 17.479], [3.451, 6.988, 19.915], [8.522, 7.989, 19.969], [8.738, 4.238, 14.716], [9.842, 7.096, 13.253], [3.256, 5.457, 16.22], [6.878, 7.533, 16.458], [5.062, 1.047, 18.664], [3.666, 2.956, 20.496], [2.025, 0.712, 16.387], [8.632, 3.847, 16.767], [1.397, 7.511, 15.329], [2.046, 4.529, 18.784], [5.361, 2.861, 12.47], [4.852, 7.411, 14.9], [10.085, 8.3, 18.785], [8.594, 0.026, 10.212], [9.913, 8.449, 10.887], [8.653, 5.622, 13.361], [0.905, 2.649, 13.308], [10.21, 1.236, 13.812], [8.711, 6.748, 16.172], [0.343, 8.6, 14.031], [10.486, 7.411, 16.932], [4.783, 7.804, 17.561], [1.124, 0.036, 14.59]]}, "structure_after_r2SCAN": {"cell_angstrom": [10.5, 10.5, 29.0], "elements": "Si O O Si O O O O O O O O O O Si O O O O Si O Si O Si O O O Si O O Si O Si Si O O O O O Si O O Si Si Si Si Si O O O O O O Si Si O O O Si Si Si Si O O O O O O Si Si O O O O Hf O O Hf Hf O O Hf O O O O O Hf Hf O O Hf Hf O O Hf O O O O O Hf O O O Hf Hf Hf O O Hf O O O Hf O O O O O O O O Hf O Hf Hf Hf Hf O O O O O O O O Hf Hf Hf Hf O O O Sn O O O Ce O O Sn Ce O O O O O O O Sn O Sn O Sn Sn O O", "tags": "100111110011010010000000101011011001100100010100000110010011110011111001221221222221111112221121211121212221121212221122112211212111221212221111111111111111111111111111", "positions_angstrom": [[5.757, 5.238, 9.71], [6.033, 1.217, 6.151], [3.886, 8.082, 8.467], [8.884, 9.524, 11.449], [7.319, 9.2, 16.295], [9.113, 3.09, 18.854], [0.089, 0.824, 8.777], [4.816, 4.229, 10.601], [4.447, 2.524, 7.878], [1.002, 2.716, 5.114], [3.392, 3.566, 12.985], [9.009, 4.266, 11.874], [8.086, 0.843, 7.837], [1.652, 7.969, 9.698], [3.244, 1.565, 8.407], [6.092, 9.52, 7.683], [0.09, 2.364, 10.893], [9.304, 9.105, 7.886], [6.905, 5.936, 5.88], [1.547, 9.244, 5.718], [5.449, 5.414, 8.13], [9.769, 4.477, 8.347], [0.288, 3.91, 7.247], [2.596, 6.413, 5.841], [7.503, 8.838, 11.858], [10.462, 9.365, 5.439], [3.68, 1.074, 13.68], [6.982, 0.121, 6.853], [7.521, 6.33, 13.786], [5.485, 4.983, 13.028], [2.14, 1.703, 5.729], [7.596, 7.433, 18.389], [5.955, 6.483, 13.336], [4.805, 9.402, 8.654], [7.857, 9.764, 5.785], [8.843, 3.404, 9.215], [1.76, 8.469, 12.415], [8.753, 5.523, 7.657], [1.642, 5.239, 5.243], [2.706, 2.35, 13.841], [5.622, 3.816, 5.978], [9.032, 7.354, 5.822], [8.516, 5.862, 6.093], [5.249, 0.98, 13.245], [4.952, 2.414, 6.327], [0.972, 1.271, 10.074], [9.152, 8.893, 6.251], [4.192, 6.049, 5.822], [2.104, 0.169, 5.177], [2.278, 7.878, 5.136], [9.487, 4.816, 5.232], [2.478, 1.881, 9.791], [1.27, 10.401, 10.854], [5.515, 5.344, 6.494], [2.284, 7.912, 8.218], [5.456, 9.193, 10.093], [2.138, 6.531, 7.396], [2.01, 1.713, 7.365], [9.183, 0.042, 8.686], [1.096, 8.779, 10.986], [9.751, 3.743, 10.574], [4.819, 3.777, 12.218], [3.814, 0.082, 8.245], [1.738, 9.137, 7.322], [0.117, 4.875, 9.709], [8.957, 1.002, 15.243], [6.876, 6.007, 10.389], [5.29, -0.313, 12.323], [5.914, 8.909, 11.598], [0.465, 4.179, 5.657], [3.65, 2.209, 5.38], [5.392, 7.51, 12.222], [7.857, 9.267, 23.673], [2.609, 2.256, 23.691], [5.527, 7.509, 19.34], [2.609, 9.26, 23.679], [5.052, 5.753, 23.74], [2.256, 7.521, 19.543], [6.481, 2.256, 22.199], [10.296, 2.26, 23.737], [7.856, 2.263, 23.667], [1.236, 9.261, 22.207], [10.298, 5.763, 23.731], [3.896, 9.688, 16.122], [10.804, 4.771, 17.412], [2.335, 7.053, 17.608], [5.18, 4.02, 18.457], [3.821, 3.561, 16.966], [7.378, 4.14, 19.272], [2.609, 5.763, 23.689], [5.052, 2.251, 23.735], [1.238, 2.262, 22.216], [10.886, 4.113, 19.306], [0.788, 9.76, 17.298], [10.621, 4.011, 21.921], [7.292, 0.499, 19.371], [2.645, 7.508, 21.727], [1.382, 9.401, 20.089], [3.928, 8.799, 19.61], [9.527, 10.285, 12.748], [7.893, 7.51, 21.722], [5.774, 0.303, 16.4], [10.62, 7.512, 21.915], [2.564, 0.866, 18.226], [2.648, 4.013, 21.734], [9.151, 7.511, 23.304], [3.901, 0.503, 23.312], [0.541, 0.506, 19.037], [1.344, 5.727, 20.162], [7.895, 4.019, 21.718], [3.789, 0.414, 19.697], [5.052, 9.253, 23.737], [6.525, 5.823, 20.143], [10.298, 9.261, 23.73], [9.148, 0.511, 23.301], [7.892, 0.512, 21.715], [2.441, 2.335, 15.514], [6.645, 9.163, 20.145], [10.62, 0.514, 21.917], [5.365, 0.504, 21.916], [9.725, 8.29, 15.762], [9.154, 5.316, 19.81], [5.37, 4.007, 21.924], [3.901, 7.503, 23.313], [4.935, 2.059, 16.431], [3.852, 4.161, 19.931], [9.148, 4.011, 23.304], [3.738, 7.153, 16.037], [6.482, 9.257, 22.205], [0.919, 2.237, 20.087], [9.168, -0.308, 18.938], [6.194, 0.717, 14.497], [2.645, 0.516, 21.727], [5.368, 7.505, 21.922], [6.834, 2.308, 20.079], [7.858, 5.762, 23.683], [10.462, 1.546, 17.291], [1.239, 5.762, 22.212], [6.487, 5.757, 22.21], [3.904, 4.004, 23.317], [9.224, -0.311, 16.7], [7.585, 1.01, 17.391], [7.548, 4.553, 17.303], [3.952, 6.243, 19.766], [8.931, 7.246, 19.806], [9.489, 3.325, 14.341], [10.342, 6.741, 13.142], [3.773, 5.2, 15.942], [7.376, 7.072, 16.196], [5.421, 0.285, 18.549], [4.131, 2.214, 20.336], [2.208, 0.273, 16.257], [9.1, 3.197, 16.599], [1.76, 7.339, 15.241], [2.506, 3.808, 18.535], [5.597, 2.359, 12.398], [5.378, 7.098, 14.75], [10.528, 7.525, 18.656], [8.586, -0.016, 10.19], [9.998, 8.462, 10.981], [9.259, 5.227, 13.604], [1.288, 2.231, 13.128], [10.175, 1.368, 13.776], [9.289, 5.762, 15.67], [0.55, 8.365, 13.999], [10.912, 6.733, 16.753], [5.235, 7.334, 17.377], [0.966, -0.162, 14.645]]}, "run_times": ["melt and quench of 2 cells with the learned potential PET-MAD, 64 runs (168 atoms): 2,030 to 7,468 s each on 4 vCPUs (AMD EPYC, Intel Xeon).", "r²SCAN relaxation, 128 runs (168 atoms): 374 to 7,427 s each on 16 vCPUs (AMD EPYC, Intel Xeon).", "HSE06 single point, 3 runs (168 atoms): 549 to 1,929 s each on 16 vCPUs (AMD EPYC, Intel Xeon)."]}